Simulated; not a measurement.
{"step": "CH* → C* + H*", "face": "Ru(10-15)", "about": "Part of a network of reactions for the thermal atomic layer deposition of Ru on itself. The slab was cut from the crystal at rev-vdW-DF2's lattice (a = 2.711, c = 4.276 Å), and is 7.2 Å thick, with its lowest 50% of atoms held. It has narrow (0001) terraces, between steps of both close-packed sorts. In rev-vdW-DF2's tests of this slab with Cl, CO and an adatom, a finer k-mesh than the energies' moved an energy of adsorption by up to 0.01 eV (0.6%), a wider cell (where the site was the same) by 0.01 eV (0.6%), and more held layers by 0.13 eV (7.0%), where the percentages are of those energies' mean size.", "method": "Plane-wave PAW DFT in our DFT code. rev-vdW-DF2 made the structures and vibrations, from starts that learned potentials proposed, and r²SCAN+rVV10, optB88-vdW and RPBE are single points on those structures. optB88-vdW is close kin to rev-vdW-DF2, so their agreement shows little, and RPBE has no dispersion, so it binds large fragments too weakly. A star marks what is adsorbed. Each fragment is alone in its cell on a clean face, where a film that grows is crowded and rough. Energies are electronic, with no zero-point energy unless they say so. The slab is Ru80, with its lowest 40 atoms held, in a cell of 1.35 nm² by 22.5 Å, with a dipole correction. Its k-mesh is 2×2 shifted for structures and 3×3 for energies, which are extrapolated from a Gaussian smearing of 0.2 eV. Each energy had a search for lower electronic states. rev-vdW-DF2's also tested for a magnet, and the other methods have spin only where it found one. Wavenumbers are with the slab held still, so by the reduced mass the stretch of a bond to one of its atoms is too low, by up to about half where that atom is much the lighter. Reactants and products are each at their lowest found, and apart, from runs that aren't among those timed here. Atoms count as bonded within 1.22 times the sum of their covalent radii plus 0.1 Å, and hollows of different stacking aren't told apart.", "search": "The learned potential PET-MAD began 18 scans and 40 guesses with the bonds half made, and refined the lowest, which it also tried at 24 other places. Another learned potential climbed from 32 copies of the lowest tops. DFT tried 3 of the lowest paths, and a lower one may exist. Moves between sites and conformers are taken to be faster than the step. One calculator jumped between all these structures, which is the likely cause of any warning on its trajectory's energy.", "known_errors": ["Against 15 barriers of small molecules on Ru, Rh, Ir and NiAl, derived from measurements (three are those of functionals that match molecular beams, one of them RPBE), the mean absolute error was 0.41 eV (46% of the mean size) in rev-vdW-DF2, 0.50 (55%) in r²SCAN+rVV10, 0.35 (39%) in optB88-vdW and 0.16 (18%) in RPBE. On average rev-vdW-DF2 put the 7 from the gas 0.56 eV (77%) too low, the 5 splittings on the surface 0.29 eV (31%) too low and the 3 recombinations 0.28 eV (22%) too high. In rev-vdW-DF2, 29 differences between them of over 0.2 eV (0.87 on average) were 58% off, and 86% had the right sign. So rev-vdW-DF2 missed our pass mark (0.2 eV and 25%, with differences under 50% off and 85% right in sign). RPBE met it. Trends between faces are barely tested. No measured case had a halogen, a precursor or a large ligand, or was on Mo or a silicide.", "A random 162 steps were searched again on PET-MAD alone, about three times as hard and from another seed. In rev-vdW-DF2 its top was over 0.1 eV lower (about 14% of a typical barrier) in 24, and that much higher in 11. Only 10 of the lower ones were converged saddles that lead to the products, and those were at most 0.5 eV lower.", "As a test of the program alone, VASP made r²SCAN+rVV10 single points on the same structures for 1099 steps of smaller fragments without spin. Its barriers differed from our DFT code's by a mean 0.004 eV (0.6% of their mean size), and by at most 0.03."], "outcome": "The top is a saddle that was converged on DFT's forces, with a negative curvature along its mode. DFT relaxations from its two sides gave the structures before and after it. Those could stop at 0.05 eV/Å, so either may be a shelf and no true minimum.", "top_above_the_reactants_eV": {"rev-vdW-DF2": 0.87, "r²SCAN+rVV10": 0.88, "optB88-vdW": 0.93, "RPBE": 0.92, "range": "0.06 eV, 7% of their mean size (0.06 eV without RPBE)"}, "reaction_energy_eV": {"rev-vdW-DF2": -0.01, "r²SCAN+rVV10": -0.07, "optB88-vdW": 0.03, "RPBE": 0.01, "range": "0.10 eV, of values near zero (0.10 eV without RPBE)", "signs": "too near zero to tell"}, "rates": {"about": "By transition-state theory, at kT/h over the highest in free energy of the top and the two sides, with no tunnelling, diffusion or count of equivalent paths. Where two fragments meet, a constant is per site, and is to be multiplied by both coverages. The adsorbate's atoms vibrate harmonically on a rigid slab, with imaginary modes and those under 50 cm⁻¹ raised to that, which understates the entropy of what is loosely bound.", "°C": [200, 300, 400], "forward": {"rev-vdW-DF2_zero_point_change_to_the_top_eV": -0.13, "rev-vdW-DF2_prefactor_over_the_top_at_300_°C_per_s": "1.1e+13", "log10_rate_constant_per_s": {"rev-vdW-DF2": [5.1, 6.5, 7.5], "r²SCAN+rVV10": [5.0, 6.5, 7.5], "optB88-vdW": [4.4, 6.0, 7.1], "RPBE": [4.6, 6.1, 7.2], "range": [0.7, 0.5, 0.4], "range_without_RPBE": [0.7, 0.5, 0.4]}}, "backward": {"rev-vdW-DF2_zero_point_change_to_the_top_eV": -0.03, "rev-vdW-DF2_prefactor_over_the_top_at_300_°C_per_s": "8.8e+12", "log10_rate_constant_per_s": {"rev-vdW-DF2": [3.9, 5.5, 6.6], "r²SCAN+rVV10": [3.1, 4.9, 6.1], "optB88-vdW": [3.6, 5.3, 6.5], "RPBE": [3.6, 5.3, 6.4], "range": [0.8, 0.6, 0.5], "range_without_RPBE": [0.8, 0.6, 0.5]}}}, "in_rev-vdW-DF2": {"apart": {"CH*": "C to 4 Ru", "C*": "C to 5 Ru", "H*": "H to 2 Ru"}, "along_the_path": {"before": {"eV_against_the_top_on_the_structures_mesh": -0.87, "parting_C1–H2_Å": 1.11, "bonded": "C to 4 Ru"}, "top": {"eV_against_the_top_on_the_structures_mesh": 0.0, "parting_C1–H2_Å": 1.57, "bonded": "C to 5 Ru; H to 1 Ru"}, "after": {"eV_against_the_top_on_the_structures_mesh": -0.95, "parting_C1–H2_Å": 3.33, "bonded": "C to 5 Ru; H to 2 Ru"}}, "at_the_top": {"bonds_to_the_slab_Å": {"C1–Ru(s)": [1.98, 2.0, 2.08, 2.09, 2.51], "H2–Ru(s)": [1.7]}, "bader_charge_e": -0.71, "bader_charges_e": {"C1": -0.67, "H2": -0.04}, "work_function_eV": {"clean": 4.87, "with_it": 4.95}, "d_band_centre_of_the_bonded_atoms_when_clean_eV": -1.53, "largest_move_of_a_slab_atom_Å": 0.1, "wavenumbers_cm-1": "895i 360 409 460 530 1636", "structure_Å": "C1 0.00 0.00 -0.18; H2 0.11 0.95 1.06; Ru(s) 1.32 0.14 -2.31; Ru(s) -0.77 -1.46 -1.44; Ru(s) -1.05 1.26 -1.47; Ru(s) 1.54 -1.27 -0.09; Ru(s) 1.25 1.54 -0.07"}}, "run_times": ["a search for a fragment's poses with the learned potential PET-MAD (82 atoms): 217 s on 16 vCPUs (Intel Xeon).", "a search for a step's saddles with the learned potential PET-MAD (82 atoms): 759 s on 16 vCPUs (Intel Xeon).", "rev-vdW-DF2 search for a saddle and its ends in our DFT code, with the learned potential PET-MAD choosing the steps (82 atoms): 1,287 s on 16 vCPUs (Intel Xeon).", "rev-vdW-DF2 relaxation of a slab in our DFT code (80 atoms): 45 s on 16 vCPUs (AMD EPYC).", "rev-vdW-DF2 single point on a slab in our DFT code, with a search for lower electronic states, 3 runs (80 to 82 atoms): 29 to 407 s each on 16 vCPUs (AMD EPYC).", "r²SCAN+rVV10 single point on a slab in our DFT code, with a search for lower electronic states, 2 runs (80 to 82 atoms): 156 to 397 s each on 16 vCPUs (AMD EPYC).", "optB88-vdW single point on a slab in our DFT code, with a search for lower electronic states, 2 runs (80 to 82 atoms): 54 to 80 s each on 16 vCPUs (AMD EPYC, Intel Xeon).", "RPBE single point on a slab in our DFT code, with a search for lower electronic states, 2 runs (80 to 82 atoms): 37 to 47 s each on 16 vCPUs (AMD EPYC).", "searches for saddles and their ends with a learned potential, and not DFT (82 atoms): 14 s on one shared H100.", "rev-vdW-DF2 force constants of an adsorbate by finite differences in our DFT code (82 atoms): 653 s on 16 vCPUs (Intel Xeon)."]}